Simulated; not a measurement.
{"formula": "LaAgAu4", "space_group": "F-43m", "property": "band gap", "method": {"name": "HSE06, without phonons or spin–orbit coupling", "program": "dft", "known_error": "In our tests HSE06 closed several narrow gaps, of up to 0.3 eV, and an optical one of 0.75 eV. A zero can also be false where the real crystal has a lower symmetry."}, "structure": {"cell": {"a": 7.892}, "sites": [["La", "4a", 0, 0, 0], ["Ag", "4c", 0.25, 0.25, 0.25], ["Au", "16e", 0.6242, 0.6242, 0.6242]], "relaxed_in": "r²SCAN", "starting_structure": "a calculated one from the Alexandria database"}, "values": {"band_gap_eV": 0.0, "band_gap_with_spin_orbit_eV": null}, "ground_state": {"method": "r²SCAN", "program": "dft", "energy_above_hull_meV_per_atom": 66, "band_gap_eV": 0.0, "band_gap_with_spin_orbit_eV": 0.0, "magnetic_order": "none"}, "notes_on_the_results": {"notes": ["HSE06 with spin–orbit coupling wasn't run, since so plain a metal would have no gap with it either."]}, "run_times": {"this_property": ["HSE06 single point with band energies (6 atoms, 5×5×5 k-mesh, bands at 8 k-points): 25 s on 16 vCPUs (Intel Xeon)."]}}